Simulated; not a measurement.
{"formula": "Hf2MnNi3", "space_group": "P6_3/mmc", "property": "electric field gradients and quadrupole couplings", "method": {"name": "r²SCAN", "program": "our DFT code", "known_error": "In our tests on 74 crystals, none a known magnet or with a U, 83 quadrupole couplings lay typically 10% from the measured ones, but small ones can be far off, and in four salts with nearly degenerate d orbitals Fe's Mössbauer splittings were mostly 1.6 to 3 times too large."}, "notes": ["The gradients are for atoms at rest. Vzz is the tensor's principal value of largest size. A coupling is the size of eQVzz/h, for the isotope's tabulated quadrupole moment Q (Stone, IAEA, INDC(NDS)-0833, 2021).", "Spin–orbit coupling is left out, which can move the gradients at and beside Hf. In our tests it moved some heavy elements' by next to nothing, and Bi's in Bi₂Se₃ by over half.", "The gradient at Ni is less sure than the known error says. In our repeats of gradients over 0.3 × 10²¹ V/m² that passed our other checks, our DFT code's and VASP's sizes differed by over a quarter at 17 of 48 sites of Ni and 12 of 44 of Ir, against 4% of all others.", "The remaining notes are on the crystal's structure and ground state.", "r²SCAN can give a metal moments that are too large, or that the real one lacks, and can choose the wrong order."], "caution": "Some of these results are doubtful; see the notes after them.", "structure": {"cell": {"a": 4.952, "c": 7.954}, "sites": [["Hf", "4f", "1/3", "2/3", 0.0621], ["Mn", "2a", 0, 0, 0], ["Ni", "6h", 0.8308, 0.6616, 0.25]], "relaxed_in": "r²SCAN", "starting_structure": "a guess, made by putting other elements into a structure that a learned potential had relaxed, and scaling its cell"}, "values": {"sites": {"Hf": {"Vzz_1e21_V_per_m2": 3.23, "asymmetry": 0.5, "isotope": "177Hf", "quadrupole_coupling_size_MHz": 263, "highest_NQR_line_MHz": 55.0}, "Mn": {"Vzz_1e21_V_per_m2": -2.86, "asymmetry": 0.02, "Vzz_axis": "along c", "isotope": "55Mn", "quadrupole_coupling_size_MHz": 22.8, "highest_NQR_line_MHz": 6.85}, "Ni": {"Vzz_1e21_V_per_m2": 1.29, "asymmetry": 0.58, "isotope": "61Ni", "quadrupole_coupling_size_MHz": 5.05, "highest_NQR_line_MHz": 2.66}}}, "ground_state": {"method": "r²SCAN", "program": "our DFT code", "energy_above_hull_meV_per_atom": 35, "magnetic_order": "antiferromagnetic"}, "notes_on_the_results": {"notes": ["Among the atoms of Mn, Vzz lies along 2 different directions.", "By Löwdin's projections, Mn's d orbitals hold 5.72 electrons, and dxy + dx²−y² − (dxz + dyz)/2 − dz² is 0.00, with z along the axis of Vzz. These counts move charge from anions to cations, so they compare only between sites with like neighbours, and to about 0.03 electron. A positive imbalance makes Vzz more positive, but uneven p orbitals, which aren't counted, often outweigh it.", "At Hf and Ni, a coarser mesh of k-points may change the gradient by up to a quarter, or by 0.04 × 10²¹ V/m² where it is small.", "The gradients are those of the magnetic state, whose order, uneven filling of the orbitals or slight distortion can give a site a gradient or an asymmetry that the structure's symmetry forbids. Where it makes a site's atoms differ, the largest is given. Vzz runs from −0.59 to +1.29 at Ni. An NQR line leaves out the hyperfine field of that order, which would split it."]}, "run_times": {"this_property": ["Our DFT code, r²SCAN single point with electric field gradients, 2 runs (24 atoms, spin-polarised): 90 s (588 k-points) and 2.1 min (280 k-points) on 16 vCPUs.", "Our DFT code, r²SCAN single point (24 atoms, 350 k-points, spin-polarised): 3.0 min on 16 vCPUs (Intel Xeon).", "Together these used 1.8 vCPU-hours."]}}